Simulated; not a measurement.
{"formula": "Ca2MnWO6", "space_group": "R3", "property": "altermagnetism and spin splitting", "method": {"name": "r²SCAN+U (U = 1.7 eV on Mn and 3 eV on W)", "program": "dft", "known_error": "Its classing of a given order agreed with a second analysis for all 137 antiferromagnets in our tests, so it is as sure as the calculated order and structure."}, "notes": ["The values leave out spin–orbit coupling.", "The remaining notes are on the crystal's structure and ground state.", "In our tests on oxides of divalent Mn or Ni, the gap in r²SCAN with a U was mostly too narrow, by up to 1.8 eV.", "With spin–orbit coupling a gap in r²SCAN+U is usually too narrow, so it needn't be nearer the real one than the gap without.", "r²SCAN+U can choose the wrong magnetic order, or give one to a crystal that really has none."], "caution": "The crystal's structure or ground state is in some doubt; see the notes after the results.", "values": {"is_altermagnet": false, "largest_spin_moment_within_a_sphere_μB": 4.13}, "measured": ["Measured on Ca2MnWO6 (P21/c): ordered moment 4.91 μB (for Mn, 1.9 K, neutron powder diffraction)."], "structure": {"cell": {"a": 5.558, "c": 13.85}, "sites": [["Ca", "3a", 0, 0, 0], ["Ca", "3a", 0, 0, 0.4999], ["Mn", "3a", 0, 0, 0.2327], ["W", "3a", 0, 0, 0.7256], ["O", "9b", 0.0129, 0.418, 0.4625], ["O", "9b", 0.0888, 0.7211, 0.3035]], "relaxed_in": "r²SCAN+U (U = 1.7 eV on Mn and 3 eV on W)", "starting_structure": "a calculated one from the Materials Project"}, "ground_state": {"method": "r²SCAN+U", "program": "dft", "energy_above_hull_meV_per_atom": 25, "magnetic_order": "antiferromagnetic"}, "notes_on_the_results": {"notes": ["In the calculated order, spins are opposed in 2/3 of the Mn–Mn pairs at 5.56 Å and in 1/3 at 5.62 Å. The real crystal's pattern can be another.", "It isn't an altermagnet, since a translation takes one spin's atoms to the other's, which makes the two spins' bands the same at every k-point. None of the orders that were searched is one.", "The remaining notes are on the crystal's structure and ground state.", "The crystal lies 25 meV per atom above another structure of this formula, one from the Materials Project in space group P2_1/c."]}}